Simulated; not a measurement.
{"formula": "Ni5ZnSb", "space_group": "P4/mmm", "property": "relaxed structure and formation energy", "method": {"name": "r²SCAN", "program": "dft", "known_error": "On magnetic metals in our tests, it missed measured formation enthalpies by 0.08 eV per atom and volumes by 2% on average. Its competing phases and elements may have used any of our builds. Put on one zero, their energies agreed within 0.13 meV per atom in nine of ten, but about one magnetic run in fifty ended in another state."}, "notes": ["A learned potential took the relaxation's first steps, and DFT finished it. No distortion of lower symmetry was looked for, except any that an order of spins or orbitals brings, so the crystal may be unstable against one.", "The values with spin–orbit coupling rest on a further run, with no atom moved and the spins started along c. All the others leave it out.", "The hull is built from a list of measured and predicted phases of these elements, in the same method. Most of those were relaxed by a learned potential and then loosely by DFT, which in a few left the potential's cell as it was.", "In our tests the cohesive energies of 22 transition metals missed by 0.4 eV per atom on average, and a compound carries its elements' errors in proportion.", "The states at the Fermi level are averaged over about 0.1 eV.", "A label such as Ni1 counts that element's sites, in the structure's order.", "The formation energy is relative to ferromagnetic fcc Ni, hcp Zn and rhombohedral Sb.", "Our list of phases has no other structure of this formula, so none was compared."], "caution": "Some of these results are doubtful; see the notes after them.", "structure": {"cell": {"a": 3.578, "c": 7.049}, "sites": [["Ni", "1a", 0, 0, 0], ["Ni", "4i", 0, 0.5, 0.2429], ["Zn", "1c", 0.5, 0.5, 0], ["Sb", "1b", 0, 0, 0.5]], "relaxed_in": "r²SCAN", "before_relaxation": {"source": "a calculated one from the Alexandria database", "space_group": "P4/mmm", "cell": {"a": 3.598, "c": 7.2}, "sites": [["Ni", "1a", 0, 0, 0], ["Ni", "4i", 0, 0.5, 0.2455], ["Zn", "1c", 0.5, 0.5, 0], ["Sb", "1b", 0, 0, 0.5]]}}, "values": {"formation_energy_eV_per_atom": -0.076, "energy_above_hull_meV_per_atom": 69, "cohesive_energy_eV_per_atom": 3.97, "band_gap_eV": 0.0, "states_at_fermi_level_per_eV_per_atom": 0.62, "unenhanced_sommerfeld_coefficient_mJ_per_K2_per_mol_of_atoms": 1.46, "density_g_per_cm3": 8.84, "volume_Å3_per_atom": 12.89, "magnetic_order": "antiferromagnetic", "kind_of_order_is_decided_in_this_method": false, "net_moment_μB_per_formula_unit": 0.0, "formation_energy_with_spin_orbit_eV_per_atom": -0.075, "band_gap_with_spin_orbit_eV": 0.0, "states_at_fermi_level_with_spin_orbit_per_eV_per_atom": 0.62, "dimensions_of_bonding": 3, "is_polar": false, "nearest_neighbours_Å": {"Ni–Ni": 2.48, "Ni–Zn": 2.48, "Ni–Sb": 2.55}, "neighbours": {"Ni1": "8 Ni at 2.48 Å and 4 Zn at 2.53 Å [cuboctahedron]", "Ni2": "6 Ni (2 at 2.48 and 4 at 2.53 Å), 2 Zn at 2.48 Å and 2 Sb at 2.55 Å", "Zn": "12 Ni (8 at 2.48 and 4 at 2.53 Å) [cuboctahedron]", "Sb": "8 Ni at 2.55 Å"}, "shortest_distances_of_other_pairs_Å": {"Zn–Zn": 3.58, "Sb–Sb": 3.58}, "lowest_mixture_of_other_formulas": [{"formula": "Ni", "share_of_atoms": 0.429}, {"formula": "NiSb", "space_group": "P6_3/mmc", "share_of_atoms": 0.286, "formation_energy_eV_per_atom": -0.255, "structure_is_from": "the Materials Project"}, {"formula": "NiZn", "space_group": "P4/mmm", "share_of_atoms": 0.286, "formation_energy_eV_per_atom": -0.254, "structure_is_from": "the Materials Project"}], "energy_above_that_mixture_meV_per_atom": 69}, "notes_on_the_results": {"notes": ["The magnetic order is undecided, since the lowest states are too close to rank with confidence. DFT often gives a metal weak moments that the real one lacks, so this one's may not be real."]}, "run_times": {"relaxation_and_ground_state": ["The learned potential PET-OMat, first guess at the structure, which DFT may not use (7 atoms): 10 s on 4 vCPUs (AMD EPYC).", "r²SCAN single point, 15 runs: from 8 s (7 atoms, 100 k-points, spin-polarised) to 44 s (14 atoms, 192 k-points, spin-polarised, light settings) on 4 vCPUs (AMD EPYC), summing to 4.5 min.", "r²SCAN single point, 4 runs (14 atoms, spin-polarised): from 13 s (200 k-points, light settings) to 17 s (484 k-points) on 16 vCPUs (AMD EPYC), summing to 56 s.", "r²SCAN relaxation (7 atoms, 432 k-points, spin-polarised, 6 steps): 12 s on 16 vCPUs (AMD EPYC).", "r²SCAN single point with band energies (14 atoms, 484 k-points, bands at 141 k-points, spin-polarised): 33 s on 16 vCPUs (AMD EPYC).", "r²SCAN single point with density of states (14 atoms, 98 k-points, 784-point k-mesh for the density of states, spin-polarised): 18 s on 16 vCPUs (AMD EPYC).", "r²SCAN+SOC single point with density of states (14 atoms, 98 k-points, 784-point k-mesh for the density of states): 55 s on 16 vCPUs (AMD EPYC).", "Together these used 65 vCPU-minutes."]}}